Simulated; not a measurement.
{"formula": "C8H12N2NiO4S", "space_group": "Pmc2_1", "property": "refractive index and optical absorption", "method": {"name": "r²SCAN+rVV10 by independent particles, moved to HSE06's gap, without excitons, local fields, phonons or spin–orbit coupling", "program": "dft", "known_error": "We have no test on magnets, and in our tests on 54 other crystals with direct gaps over 1.2 eV, it missed the refractive index measured below the gap by 3% on average."}, "notes": ["In a magnet one shift for all transitions is crude, and those within an ion's own shell, which colour many such crystals, are missing.", "The onsets share the error of HSE06's gap. In our tests on 44 magnetic insulators of 3d metals, HSE06 missed the measured gap, mostly an edge of absorption, by 0.7 eV on average, and was usually too wide.", "Coordinates of k are in the reciprocal axes of the conventional cell.", "The remaining notes are on the crystal's structure and ground state.", "Without a U, the gap in r²SCAN+rVV10 of a compound with moments on an open d shell can be several times too narrow.", "r²SCAN+rVV10 can choose the wrong magnetic order, or give one to a crystal that really has none."], "caution": "The crystal's structure or ground state is in some doubt; see the notes after the results.", "structure": {"cell": {"a": 10.636, "b": 4.755, "c": 9.602}, "sites": [["N", "4c", 0.3501, 0.0531, 0], ["H", "2a", 0, 0.1456, 0.3644], ["H", "2a", 0, 0.3924, 0.7167], ["H", "4c", 0.2017, 0.4182, 0.1319], ["H", "4c", 0.2184, 0.2311, 0.4214], ["H", "4c", 0.2427, 0.0695, 0.8204], ["H", "4c", 0.3439, 0.008, 0.1034], ["H", "4c", 0.3712, 0.2619, 0.9954], ["Ni", "2b", 0.5, 0.1594, 0.4176], ["C", "2a", 0, -0.023, 0.4408], ["C", "2a", 0, 0.443, 0.1383], ["C", "4c", 0.1144, 0.1257, 0.9891], ["C", "4c", 0.1141, 0.3379, 0.0894], ["C", "4c", 0.2314, 0.0037, 0.4277], ["O", "2b", 0.5, 0.1004, 0.7483], ["O", "2b", 0.5, 0.4582, 0.5753], ["O", "4c", 0.3884, 0.4573, 0.2938], ["S", "2b", 0.5, 0.4096, 0.7284]], "relaxed_in": "r²SCAN+rVV10", "starting_structure": "a measured one from the Crystallography Open Database"}, "values": {"refractive_index_at_long_wavelengths": 1.7, "electronic_permittivity": 2.89, "refractive_index_at_589_nm": 1.73, "refractive_index_at_589_nm_by_polarisation": {"along a": 1.79, "along b": 1.7, "along c": 1.69}, "birefringence_at_long_wavelengths": 0.084, "birefringence_at_589_nm": 0.092, "abbe_number": 42, "onset_of_direct_absorption_at_1_per_μm_eV": 5.1, "onset_above_band_gap_eV": 0.12, "onset_of_direct_absorption_at_10_per_μm_eV": 6.08, "direct_absorption_at_589_nm_per_μm": 0, "efficiency_of_an_ideal_solar_cell_0.5_μm_thick_by_direct_absorption_percent": 0.0}, "ground_state": {"method": "r²SCAN+rVV10", "program": "dft", "energy_above_hull_meV_per_atom": 154, "magnetic_order": "ferromagnetic", "kind_of_order_is_decided_in_this_method": false}, "notes_on_the_results": {"notes": ["Every transition is moved up by 1.60 eV, which makes the least direct gap 4.99 eV, as in HSE06. That is also its band gap, to within 0.02 eV.", "The transition across r²SCAN+rVV10's least direct gap, at the zone-boundary point k = (0.5, 0, 0), is forbidden or nearly so: its Kane energy 2|p|²/m is under 0.01 eV. The first transition at that point whose mean Kane energy is 1 eV or more lies 1.63 eV higher.", "Some polarisation reaches 1 per μm at 5.08 eV, and at 5.25 eV all of them do, a spread of 0.17 eV. By axis, it is first reached at 5.25 eV along a, 5.12 eV along b and 5.08 eV along c.", "Up to 12 eV, the mean ε₂, smoothed, has peaks of 7.5 at 6.9 eV and 0.69 at 8.2 eV.", "The remaining notes are on the crystal's structure and ground state.", "The magnetic order is undecided, since the lowest states are too close to rank with confidence.", "The gap depends on the order: in r²SCAN+rVV10 and on the same k-points, another state, with opposed spins and no net moment, has a gap that is 0.06 eV wider."]}, "run_times": {"this_property": ["HSE06 single point with band energies (56 atoms, 12 k-points, bands at 4 k-points, spin-polarised): 97 s on 16 vCPUs (AMD EPYC).", "r²SCAN+rVV10 single point with independent-particle optics, 2 runs (56 atoms, 80 k-points, spin-polarised): 2.7 min (1 k-point for the optics, 86 empty bands) and 22 min (135 empty bands) on 16 vCPUs (AMD EPYC).", "Together these used 6.9 vCPU-hours."]}}